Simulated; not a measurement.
{"formula": "SrScGe", "space_group": "P4/nmm", "property": "plasma frequency and Fermi velocity", "method": {"name": "r²SCAN", "program": "The DFT code and BoltzTraP2 26.3.1", "known_error": "In our tests on 28 metals, its plasma frequencies missed the measured ones by 13% in the median and were mostly too high, most of all in the magnets Fe and FeSn, at 1.7 and 2.6 times the measured."}, "notes": ["BoltzTraP2 interpolated the bands from 1969 irreducible k-points. The sums over the Fermi surface are at 300 K, without spin–orbit coupling. The plasma frequency is Drude's, unscreened. All electrons are taken to have one mean free path λ, which isn't calculated. Correlations that make electrons heavier are left out.", "These are the figures of the magnetic order that is given, and can change much with that order.", "The remaining notes are on the crystal's structure and ground state.", "r²SCAN can give a metal moments that are too large, or that the real one lacks, and can choose the wrong order."], "caution": "Some of these results are doubtful; see the notes after them.", "values": {"plasma_frequency_eV": 0.74, "rms_fermi_velocity_1e5_m_per_s": 2.41, "resistivity_times_mean_free_path_1e-16_ohm_m2": 237, "lowest_plasma_frequency_eV": 0.42, "highest_plasma_frequency_eV": 0.85, "resistivity_times_mean_free_path_along_best_axis_1e-16_ohm_m2": 183, "resistivity_times_mean_free_path_along_worst_axis_1e-16_ohm_m2": 574, "spin_polarisation_of_current_percent": 96}, "structure": {"origin_choice": 2, "cell": {"a": 4.543, "c": 7.994}, "sites": [["Sr", "2c", 0.25, 0.25, 0.3512], ["Sc", "2a", 0.75, 0.25, 0], ["Ge", "2c", 0.25, 0.25, 0.7811]], "relaxed_in": "r²SCAN", "starting_structure": "a calculated one from the Alexandria database"}, "ground_state": {"method": "r²SCAN", "program": "dft", "energy_above_hull_meV_per_atom": 36, "magnetic_order": "ferromagnetic", "kind_of_order_is_decided_in_this_method": false}, "notes_on_the_results": {"notes": ["The plasma frequency is 0.85 eV in the ab plane and 0.42 along c, with a root mean square of 0.74.", "The resistivity times λ is 183 × 10⁻¹⁶ Ω m² in the ab plane and 574 along c, with a harmonic mean of 237.", "The mean plasma frequency is 0.73 eV for the majority spin and 0.10 eV for the minority spin, which add in squares. In these sums the two spins have 0.10 and 0.00 states per eV and atom. With one relaxation time, the current's spin polarisation is 96%, in favour of the majority spin.", "In this method it has few carriers, whose number rests on a slight overlap of the bands, so these figures are only rough.", "The remaining notes are on the crystal's structure and ground state.", "The magnetic order is undecided, since the lowest states are too close to rank with confidence."]}, "run_times": {"this_property": ["r²SCAN single point with band energies (6 atoms, 512 k-points, bands at 54 k-points, spin-polarised): 27 s on 4 vCPUs (AMD EPYC).", "r²SCAN single point with band energies, 9 runs (6 atoms, 512 k-points, spin-polarised): from 13 s (bands at 129 k-points) to 25 s (bands at 984 k-points) on 16 vCPUs (AMD EPYC), summing to 2.6 min.", "BoltzTraP2, band interpolation and Boltzmann transport, 5 runs (6 atoms, 6 bands): from 2 s (129 irreducible k-points) to 30 s (1,969 irreducible k-points) on 4 vCPUs (AMD EPYC), summing to 46 s.", "Together these used 47 vCPU-minutes."]}}